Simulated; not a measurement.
{"series": "Responses to fields and strains: GaN with 6 Mg on cation sites and 6 X on cation sites, in a cell of 48 formula units, stress-free", "what_changes": "the element X", "about": "These values are gathered from the members' own records, and the series may have further members that aren't given here. A pair of members is compared in the methods that have both. The methods disagree on it if two put it in opposite orders, each by more than any stated margin, and it's otherwise too close to tell if one is within that margin. Signs are counted likewise. A percentage is null where the mean size is within the margin. Agreement between methods doesn't show that they're right.", "quantities": [{"quantity": "the wurtzite phase's static permittivity along c", "methods_and_checks": ["DFT, for one domain at 0 K, from structures that the learned potential PET-MAD proposed. Each functional has its own relaxations. Against measurements, the static permittivity of stress-free cells in r²SCAN+rVV10 had errors of +0 to +1% (2 values) in GaN."], "members": [{"member": "Ti", "r²SCAN+rVV10": 12.26, "r²SCAN": 12.35, "PBEsol": 13.15, "LDA": 12.71, "HSE06": 11.98}, {"member": "Zr", "r²SCAN+rVV10": 13.19, "r²SCAN": 13.2, "PBEsol": 14.06, "LDA": 13.76, "HSE06": 12.92}, {"member": "Hf", "r²SCAN+rVV10": 12.23, "r²SCAN": 12.26, "PBEsol": 13.02, "LDA": 12.62, "HSE06": 12.07}, {"member": "Si", "r²SCAN+rVV10": 10.54, "r²SCAN": 10.64, "PBEsol": 11.23, "LDA": 10.78, "HSE06": 10.34}, {"member": "Ge", "r²SCAN+rVV10": 10.66, "r²SCAN": 10.75, "PBEsol": 11.41, "LDA": 10.93, "HSE06": 10.39}, {"member": "Sn", "r²SCAN+rVV10": 11.36, "r²SCAN": 11.45, "PBEsol": 12.29, "LDA": 11.74, "HSE06": 10.95}], "agreement": {"margin": 0.05, "all methods": {"on_each_member's_sign": {"agree": 6, "disagree": 0}, "on_each_pair's_order": {"agree": 13, "disagree": 1, "too_close_to_tell": 1}}, "r²SCAN against r²SCAN+rVV10": {"on_each_member's_sign": {"agree": 6, "disagree": 0}, "on_each_pair's_order": {"agree": 14, "disagree": 0, "too_close_to_tell": 1}, "mean_difference": 0.0683, "mean_absolute_difference_as_percent_of_the_mean_size": 0.6, "mean_absolute_difference_in_changes_between_members_as_percent_of_their_mean_size": 3.3}, "PBEsol against r²SCAN+rVV10": {"on_each_member's_sign": {"agree": 6, "disagree": 0}, "on_each_pair's_order": {"agree": 14, "disagree": 0, "too_close_to_tell": 1}, "mean_difference": 0.82, "mean_absolute_difference_as_percent_of_the_mean_size": 7.0, "mean_absolute_difference_in_changes_between_members_as_percent_of_their_mean_size": 9.0}, "LDA against r²SCAN+rVV10": {"on_each_member's_sign": {"agree": 6, "disagree": 0}, "on_each_pair's_order": {"agree": 14, "disagree": 0, "too_close_to_tell": 1}, "mean_difference": 0.383, "mean_absolute_difference_as_percent_of_the_mean_size": 3.3, "mean_absolute_difference_in_changes_between_members_as_percent_of_their_mean_size": 11.6}, "HSE06 against r²SCAN+rVV10": {"on_each_member's_sign": {"agree": 6, "disagree": 0}, "on_each_pair's_order": {"agree": 13, "disagree": 0, "too_close_to_tell": 2}, "mean_difference": -0.265, "mean_absolute_difference_as_percent_of_the_mean_size": 2.3, "mean_absolute_difference_in_changes_between_members_as_percent_of_their_mean_size": 7.9}}}, {"quantity": "the wurtzite phase's e33, in C/m²", "methods_and_checks": ["DFT, for one domain at 0 K, from structures that the learned potential PET-MAD proposed. Each functional has its own relaxations. This quantity wasn't checked against measurements in GaN."], "members": [{"member": "Ti", "r²SCAN+rVV10": 1.11, "r²SCAN": 1.03, "PBEsol": 1.1, "LDA": 1.18, "HSE06": 1.04}, {"member": "Zr", "r²SCAN+rVV10": 1.71, "r²SCAN": 1.59, "PBEsol": 1.69, "LDA": 1.85, "HSE06": 1.64}, {"member": "Hf", "r²SCAN+rVV10": 1.53, "r²SCAN": 1.42, "PBEsol": 1.48, "LDA": 1.6, "HSE06": 1.5}, {"member": "Si", "r²SCAN+rVV10": 0.88, "r²SCAN": 0.81, "PBEsol": 0.86, "LDA": 0.93, "HSE06": 0.85}, {"member": "Ge", "r²SCAN+rVV10": 0.86, "r²SCAN": 0.79, "PBEsol": 0.83, "LDA": 0.9, "HSE06": 0.83}, {"member": "Sn", "r²SCAN+rVV10": 1.05, "r²SCAN": 0.98, "PBEsol": 1.01, "LDA": 1.09, "HSE06": 1.0}], "agreement": {"margin": 0.015, "all methods": {"on_each_member's_sign": {"agree": 6, "disagree": 0}, "on_each_pair's_order": {"agree": 15, "disagree": 0}}, "r²SCAN against r²SCAN+rVV10": {"on_each_member's_sign": {"agree": 6, "disagree": 0}, "on_each_pair's_order": {"agree": 15, "disagree": 0}, "mean_difference": -0.0867, "mean_absolute_difference_as_percent_of_the_mean_size": 7.3, "mean_absolute_difference_in_changes_between_members_as_percent_of_their_mean_size": 6.1}, "PBEsol against r²SCAN+rVV10": {"on_each_member's_sign": {"agree": 6, "disagree": 0}, "on_each_pair's_order": {"agree": 15, "disagree": 0}, "mean_difference": -0.0283, "mean_absolute_difference_as_percent_of_the_mean_size": 2.4, "mean_absolute_difference_in_changes_between_members_as_percent_of_their_mean_size": 4.3}, "LDA against r²SCAN+rVV10": {"on_each_member's_sign": {"agree": 6, "disagree": 0}, "on_each_pair's_order": {"agree": 15, "disagree": 0}, "mean_difference": 0.0683, "mean_absolute_difference_as_percent_of_the_mean_size": 5.7, "mean_absolute_difference_in_changes_between_members_as_percent_of_their_mean_size": 9.7}, "HSE06 against r²SCAN+rVV10": {"on_each_member's_sign": {"agree": 6, "disagree": 0}, "on_each_pair's_order": {"agree": 15, "disagree": 0}, "mean_difference": -0.0467, "mean_absolute_difference_as_percent_of_the_mean_size": 3.9, "mean_absolute_difference_in_changes_between_members_as_percent_of_their_mean_size": 5.4}}}, {"quantity": "the wurtzite phase's d33 with its plane clamped, in pm/V", "methods_and_checks": ["DFT, for one domain at 0 K, from structures that the learned potential PET-MAD proposed. Each functional has its own relaxations. This quantity wasn't checked against measurements in GaN."], "members": [{"member": "Ti", "r²SCAN+rVV10": 3.58, "r²SCAN": 3.35, "PBEsol": 3.75, "LDA": 3.81, "HSE06": 3.35}, {"member": "Zr", "r²SCAN+rVV10": 6.42, "r²SCAN": 5.97, "PBEsol": 6.74, "LDA": 7.08, "HSE06": 6.16}, {"member": "Hf", "r²SCAN+rVV10": 5.57, "r²SCAN": 5.17, "PBEsol": 5.71, "LDA": 5.83, "HSE06": 5.49}, {"member": "Si", "r²SCAN+rVV10": 2.39, "r²SCAN": 2.23, "PBEsol": 2.48, "LDA": 2.5, "HSE06": 2.32}, {"member": "Ge", "r²SCAN+rVV10": 2.39, "r²SCAN": 2.23, "PBEsol": 2.45, "LDA": 2.49, "HSE06": 2.32}, {"member": "Sn", "r²SCAN+rVV10": 3.2, "r²SCAN": 3.0, "PBEsol": 3.25, "LDA": 3.28, "HSE06": 3.05}], "agreement": {"margin": 0.05, "all methods": {"on_each_member's_sign": {"agree": 6, "disagree": 0}, "on_each_pair's_order": {"agree": 14, "disagree": 0, "too_close_to_tell": 1}}, "r²SCAN against r²SCAN+rVV10": {"on_each_member's_sign": {"agree": 6, "disagree": 0}, "on_each_pair's_order": {"agree": 14, "disagree": 0, "too_close_to_tell": 1}, "mean_difference": -0.267, "mean_absolute_difference_as_percent_of_the_mean_size": 6.8, "mean_absolute_difference_in_changes_between_members_as_percent_of_their_mean_size": 7.3}, "PBEsol against r²SCAN+rVV10": {"on_each_member's_sign": {"agree": 6, "disagree": 0}, "on_each_pair's_order": {"agree": 14, "disagree": 0, "too_close_to_tell": 1}, "mean_difference": 0.138, "mean_absolute_difference_as_percent_of_the_mean_size": 3.5, "mean_absolute_difference_in_changes_between_members_as_percent_of_their_mean_size": 5.8}, "LDA against r²SCAN+rVV10": {"on_each_member's_sign": {"agree": 6, "disagree": 0}, "on_each_pair's_order": {"agree": 14, "disagree": 0, "too_close_to_tell": 1}, "mean_difference": 0.24, "mean_absolute_difference_as_percent_of_the_mean_size": 6.1, "mean_absolute_difference_in_changes_between_members_as_percent_of_their_mean_size": 11.6}, "HSE06 against r²SCAN+rVV10": {"on_each_member's_sign": {"agree": 6, "disagree": 0}, "on_each_pair's_order": {"agree": 14, "disagree": 0, "too_close_to_tell": 1}, "mean_difference": -0.143, "mean_absolute_difference_as_percent_of_the_mean_size": 3.7, "mean_absolute_difference_in_changes_between_members_as_percent_of_their_mean_size": 5.0}}}, {"quantity": "the wurtzite phase's thickness coupling kt², in %", "methods_and_checks": ["DFT, for one domain at 0 K, from structures that the learned potential PET-MAD proposed. Each functional has its own relaxations. This quantity wasn't checked against measurements in GaN."], "members": [{"member": "Ti", "r²SCAN+rVV10": 3.5, "r²SCAN": 3.1, "PBEsol": 3.4, "LDA": 3.9, "HSE06": 3.2}, {"member": "Zr", "r²SCAN+rVV10": 8.6, "r²SCAN": 7.5, "PBEsol": 8.4, "LDA": 9.7, "HSE06": 8.1}, {"member": "Hf", "r²SCAN+rVV10": 7.3, "r²SCAN": 6.3, "PBEsol": 6.8, "LDA": 7.7, "HSE06": 7.1}, {"member": "Si", "r²SCAN+rVV10": 2.2, "r²SCAN": 1.9, "PBEsol": 2.1, "LDA": 2.4, "HSE06": 2.1}, {"member": "Ge", "r²SCAN+rVV10": 2.1, "r²SCAN": 1.8, "PBEsol": 2.0, "LDA": 2.3, "HSE06": 2.1}, {"member": "Sn", "r²SCAN+rVV10": 3.2, "r²SCAN": 2.8, "PBEsol": 2.9, "LDA": 3.3, "HSE06": 3.1}], "agreement": {"margin": 0.15, "all methods": {"on_each_member's_sign": {"agree": 6, "disagree": 0}, "on_each_pair's_order": {"agree": 13, "disagree": 0, "too_close_to_tell": 2}}, "r²SCAN against r²SCAN+rVV10": {"on_each_member's_sign": {"agree": 6, "disagree": 0}, "on_each_pair's_order": {"agree": 14, "disagree": 0, "too_close_to_tell": 1}, "mean_difference": -0.583, "mean_absolute_difference_as_percent_of_the_mean_size": 13.0, "mean_absolute_difference_in_changes_between_members_as_percent_of_their_mean_size": 12.7}, "PBEsol against r²SCAN+rVV10": {"on_each_member's_sign": {"agree": 6, "disagree": 0}, "on_each_pair's_order": {"agree": 14, "disagree": 0, "too_close_to_tell": 1}, "mean_difference": -0.217, "mean_absolute_difference_as_percent_of_the_mean_size": 4.8, "mean_absolute_difference_in_changes_between_members_as_percent_of_their_mean_size": 5.6}, "LDA against r²SCAN+rVV10": {"on_each_member's_sign": {"agree": 6, "disagree": 0}, "on_each_pair's_order": {"agree": 14, "disagree": 0, "too_close_to_tell": 1}, "mean_difference": 0.4, "mean_absolute_difference_as_percent_of_the_mean_size": 8.9, "mean_absolute_difference_in_changes_between_members_as_percent_of_their_mean_size": 12.1}, "HSE06 against r²SCAN+rVV10": {"on_each_member's_sign": {"agree": 6, "disagree": 0}, "on_each_pair's_order": {"agree": 13, "disagree": 0, "too_close_to_tell": 2}, "mean_difference": -0.2, "mean_absolute_difference_as_percent_of_the_mean_size": 4.5, "mean_absolute_difference_in_changes_between_members_as_percent_of_their_mean_size": 6.7}}}, {"quantity": "the wurtzite phase's C33, in GPa", "methods_and_checks": ["DFT, for one domain at 0 K, from structures that the learned potential PET-MAD proposed. Each functional has its own relaxations. Against measurements, the stiffness of stress-free cells in r²SCAN+rVV10 had errors of −2 to +5% (5 values) in GaN."], "members": [{"member": "Ti", "r²SCAN+rVV10": 310.0, "r²SCAN": 309.0, "PBEsol": 292.0, "LDA": 311.0, "HSE06": 311.0}, {"member": "Zr", "r²SCAN+rVV10": 266.0, "r²SCAN": 266.0, "PBEsol": 250.0, "LDA": 262.0, "HSE06": 266.0}, {"member": "Hf", "r²SCAN+rVV10": 275.0, "r²SCAN": 275.0, "PBEsol": 260.0, "LDA": 274.0, "HSE06": 273.0}, {"member": "Si", "r²SCAN+rVV10": 370.0, "r²SCAN": 365.0, "PBEsol": 348.0, "LDA": 372.0, "HSE06": 367.0}, {"member": "Ge", "r²SCAN+rVV10": 360.0, "r²SCAN": 356.0, "PBEsol": 338.0, "LDA": 362.0, "HSE06": 358.0}, {"member": "Sn", "r²SCAN+rVV10": 330.0, "r²SCAN": 326.0, "PBEsol": 311.0, "LDA": 332.0, "HSE06": 329.0}], "agreement": {"margin": 1.5, "all methods": {"on_each_member's_sign": {"agree": 6, "disagree": 0}, "on_each_pair's_order": {"agree": 15, "disagree": 0}}, "r²SCAN against r²SCAN+rVV10": {"on_each_member's_sign": {"agree": 6, "disagree": 0}, "on_each_pair's_order": {"agree": 15, "disagree": 0}, "mean_difference": -2.33, "mean_absolute_difference_as_percent_of_the_mean_size": 0.7, "mean_absolute_difference_in_changes_between_members_as_percent_of_their_mean_size": 5.0}, "PBEsol against r²SCAN+rVV10": {"on_each_member's_sign": {"agree": 6, "disagree": 0}, "on_each_pair's_order": {"agree": 15, "disagree": 0}, "mean_difference": -18.7, "mean_absolute_difference_as_percent_of_the_mean_size": 5.9, "mean_absolute_difference_in_changes_between_members_as_percent_of_their_mean_size": 6.8}, "LDA against r²SCAN+rVV10": {"on_each_member's_sign": {"agree": 6, "disagree": 0}, "on_each_pair's_order": {"agree": 15, "disagree": 0}, "mean_difference": 0.333, "mean_absolute_difference_as_percent_of_the_mean_size": 0.6, "mean_absolute_difference_in_changes_between_members_as_percent_of_their_mean_size": 5.0}, "HSE06 against r²SCAN+rVV10": {"on_each_member's_sign": {"agree": 6, "disagree": 0}, "on_each_pair's_order": {"agree": 15, "disagree": 0}, "mean_difference": -1.17, "mean_absolute_difference_as_percent_of_the_mean_size": 0.5, "mean_absolute_difference_in_changes_between_members_as_percent_of_their_mean_size": 3.4}}}]}